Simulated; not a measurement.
{"formula": "NpPuO2Te", "space_group": "I4mm", "property": "a calculation that gave no result", "of": {"calculation": "relaxation and ground state"}, "method": {"name": "r²SCAN", "program": "dft"}, "structure": {"left_out_as_possibly_compressed": true, "relaxed_in": null, "starting_structure": "a calculated one from the Alexandria database"}, "notes_on_the_results": {"notes": ["The electrons settled in another state when the bands were calculated."]}, "run_times": {"relaxation_and_ground_state": ["The learned potential PET-OMat, first guess at the structure, which DFT may not use (5 atoms): 7 s on 4 vCPUs (AMD EPYC).", "r²SCAN single point, 9 runs (spin-polarised): from 19 s (5 atoms, 100 k-points) to 3.8 min (10 atoms, 200 k-points, light settings) on 4 vCPUs, summing to 16 min.", "r²SCAN single point, 9 runs (spin-polarised): from 78 s (10 atoms, 288 k-points, light settings) to 8.0 min (10 atoms, 480 k-points) on 16 vCPUs, summing to 27 min.", "r²SCAN relaxation (5 atoms, 400 k-points, spin-polarised, 7 steps): 2.0 min on 4 vCPUs (AMD EPYC).", "r²SCAN relaxation, 6 runs (spin-polarised): from 2.7 min (5 atoms, 864 k-points, 5 steps) to 18 min (10 atoms, 200 k-points, 20 steps) on 16 vCPUs, summing to 44 min.", "r²SCAN relaxation, with its SCF unconverged (10 atoms, 108 k-points, spin-polarised): 68 s on 16 vCPUs (Intel Xeon).", "r²SCAN single point with band energies, 5 runs (10 atoms, 200 k-points, bands at 169 k-points, spin-polarised): 1.7 to 9.2 min each on 16 vCPUs, summing to 20 min.", "Together these used 26 vCPU-hours."]}}